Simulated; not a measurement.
{"formula": "Y8GeAs3Te4", "space_group": "R-3m", "property": "Bader charges", "method": {"name": "r²SCAN+rVV10, with Bader's analysis of the density", "program": "our DFT code", "known_error": "In our tests on over 100 crystals, our DFT code's and VASP's mean charges of an element differed by 0.01 e in the median, and by about 0.3 e at most, in perchlorates, where our DFT code's match a calculation with all the electrons."}, "notes": ["A Bader charge is not an oxidation state: in a salt it's usually smaller, and in an alloy it also counts how the atoms share the space.", "Our own script averages the atoms' charges, and gives any maximum of the density on a bond between two like atoms of a non-metal or metalloid to those atoms.", "Electrons between the atoms, as in an electride, count as an atom's unless the density has a maximum there.", "The values leave out spin–orbit coupling."], "structure": {"cell": {"a": 8.398, "c": 21.062}, "sites": [["Y", "6c", 0, 0, 0.2601], ["Y", "18h", 0.1653, 0.8347, 0.0732], ["Ge", "3a", 0, 0, 0], ["As", "9e", 0.5, 0, 0], ["Te", "3b", 0, 0, 0.5], ["Te", "9d", 0.5, 0, 0.5]], "relaxed_in": "r²SCAN+rVV10", "starting_structure": "a calculated one from the Alexandria database"}, "values": {"mean_charges_e": {"Y": 1.74, "Ge": -2.18, "As": -1.98, "Te": -1.44}, "mean_basin_volumes_Å3": {"Y": 16.3, "Ge": 35.0, "As": 34.3, "Te": 40.0}}, "ground_state": {"method": "r²SCAN+rVV10", "program": "our DFT code", "energy_above_hull_meV_per_atom": 3, "magnetic_order": "none"}, "run_times": {"this_property": ["Our DFT code, r²SCAN+rVV10 single point with Bader charges (16 atoms, 8×8×8 k-mesh): 28 s on 16 vCPUs (AMD EPYC)."]}}